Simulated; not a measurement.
{"formula": "FePSe", "space_group": "Pmn2_1", "property": "plasma frequency and Fermi velocity", "method": {"name": "r²SCAN", "program": "The DFT code and BoltzTraP2 26.3.1", "known_error": "In our tests on 28 metals, its plasma frequencies missed the measured ones by 13% in the median and were mostly too high, most of all in the magnets Fe and FeSn, at 1.7 and 2.6 times the measured."}, "notes": ["BoltzTraP2 interpolated the bands from 4423 irreducible k-points. The sums over the Fermi surface are at 300 K, without spin–orbit coupling. The plasma frequency is Drude's, unscreened. All electrons are taken to have one mean free path λ, which isn't calculated. Correlations that make electrons heavier are left out.", "These are the figures of the magnetic order that is given, and can change much with that order.", "The remaining notes are on the crystal's structure and ground state.", "r²SCAN can give a metal moments that are too large, or that the real one lacks, and can choose the wrong order."], "caution": "Some of these results are doubtful; see the notes after them.", "structure": {"cell": {"a": 3.247, "b": 4.836, "c": 5.7}, "sites": [["Fe", "2a", 0, 0.2342, 0], ["P", "2a", 0, 0.0539, 0.3605], ["Se", "2a", 0, 0.4332, 0.6214]], "relaxed_in": "r²SCAN", "starting_structure": "a calculated one from the Open Quantum Materials Database"}, "values": {"plasma_frequency_eV": 1.31, "rms_fermi_velocity_1e5_m_per_s": 3.24, "resistivity_times_mean_free_path_1e-16_ohm_m2": 97.0, "lowest_plasma_frequency_eV": 1.06, "highest_plasma_frequency_eV": 1.45, "resistivity_times_mean_free_path_along_best_axis_1e-16_ohm_m2": 86.7, "resistivity_times_mean_free_path_along_worst_axis_1e-16_ohm_m2": 124}, "ground_state": {"method": "r²SCAN", "program": "dft", "energy_above_hull_meV_per_atom": 77, "magnetic_order": "antiferromagnetic"}, "notes_on_the_results": {"notes": ["The plasma frequency is 1.45 eV along b, 1.39 along a and 1.06 along c, with a root mean square of 1.31. On their own k-mesh, these sums have 0.094 states per eV and atom at the Fermi level.", "The resistivity times λ is 86.7 × 10⁻¹⁶ Ω m² along b, 88.4 along a and 124 along c, with a harmonic mean of 97.0.", "In this method it has few carriers, whose number rests on a slight overlap of the bands, so these figures are only rough.", "The remaining notes are on the crystal's structure and ground state.", "Another structure of this formula, one from OQMD in space group P2_1/c, lies 74 meV per atom below the crystal."]}, "run_times": {"this_property": ["r²SCAN single point with band energies, 11 runs (6 atoms, 924 k-points, spin-polarised): from 14 s to 64 s (both of those: bands at 320 k-points) on 16 vCPUs, summing to 7.1 min.", "BoltzTraP2, band interpolation and Boltzmann transport, 3 runs (6 atoms, 4 bands): from 4 s (237 irreducible k-points) to 17 s (1,628 irreducible k-points) on 4 vCPUs (AMD EPYC), summing to 25 s.", "BoltzTraP2, band interpolation and Boltzmann transport (6 atoms, 4 bands, 4,423 irreducible k-points): 44 s on 32 vCPUs (Intel Xeon).", "Together these used 2.3 vCPU-hours."]}}